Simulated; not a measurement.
{"formula": "Ce4Tm11S22", "space_group": "C2/m", "property": "surface energy and work function", "of": {"face": "(0 0 1)", "terminations": ["S, with S at 0.31 Å and Tm at 0.69 Å beneath it as cut", "S, with S at 0.70 Å and 2 S at 1.04 Å beneath it as cut"]}, "method": {"name": "r²SCAN on a slab", "program": "our DFT code", "known_error": "In our r²SCAN tests on four faces of Fe and Ni, work functions were 0.25 to 1.0 eV too low, and Fe's mean surface energy matched measurement; other magnets' are untested."}, "notes": ["The slab was started in the crystal's magnetic order, and no other was tried at the face.", "Its f electrons can settle in other orbitals than the crystal's, which isn't checked directly. In our tests that moved a metal's surface energy by about 0.1 J/m², and made an oxide's far too high.", "The surface stress is rough: in our test on one face of a metal, it went from 0.8 to 1.9 N/m with the mesh and the thickness.", "The moments are sizes, for each element's outermost atoms, however deep those lie. Each is within a sphere whose radius is about 0.4 of its atom's shortest bond, so a change in that bond at the face changes the value by that alone.", "The cut breaks 6.6 Ce–S (2.92 to 3.05 Å) and 6.6 Tm–S (2.64 to 2.86 Å) bonds per nm², for the two new faces together.", "The slab's two sides differ, so its energy and stress are their means, and any pair of numbers is in the order of the terminations.", "The slab is bare and stoichiometric. A learned potential (PET-OMat) chose its cut and starting positions, from which r²SCAN relaxed it, with its middle held. A reconstruction may have been missed, and no other thickness was tried.", "The remaining notes are on the crystal's structure and ground state.", "Tm is calculated as trivalent, with its 4f electrons held in the core, so their moment and levels are left out. Its PAW file is pslibrary's, regenerated with an added f projector that was set by agreement with VASP.", "r²SCAN leaves the 4f electron of trivalent Ce at the Fermi level, which can make an insulator a metal. A partly filled 4f shell has several states in r²SCAN, and a calculation can end in one that is up to 0.1 eV per atom above the lowest.", "r²SCAN can give a metal moments that are too large, or that the real one lacks, and can choose the wrong order."], "caution": "Some of these results are doubtful; see the notes after them.", "structure": {"cell": {"a": 38.855, "b": 3.922, "c": 11.272, "beta": 91.44}, "sites": [["Ce", "4i", 0.1048, 0, 0.0123], ["Ce", "4i", 0.3671, 0, 0.3492], ["Tm", "2a", 0, 0, 0], ["Tm", "4i", 0.0699, 0, 0.3608], ["Tm", "4i", 0.2027, 0, 0.9416], ["Tm", "4i", 0.2637, 0, 0.3525], ["Tm", "4i", 0.3421, 0, 0.6994], ["Tm", "4i", 0.4619, 0, 0.2698], ["S", "4i", 0.008, 0, 0.2403], ["S", "4i", 0.0872, 0, 0.753], ["S", "4i", 0.1351, 0, 0.4504], ["S", "4i", 0.1691, 0, 0.1514], ["S", "4i", 0.1897, 0, 0.6907], ["S", "4i", 0.255, 0, 0.1197], ["S", "4i", 0.2802, 0, 0.5901], ["S", "4i", 0.3497, 0, 0.092], ["S", "4i", 0.407, 0, 0.7862], ["S", "4i", 0.4442, 0, 0.4927], ["S", "4i", 0.4537, 0, 0.0307]], "relaxed_in": "r²SCAN", "starting_structure": "a calculated one from the Materials Project", "slab": {"atoms": 74, "thickness_A": 11.3, "surface_cell": {"a": 7.84, "b": 19.52, "gamma": 84.3}}}, "values": {"mean_surface_energy_J_per_m2": 0.75, "work_function_eV": [3.59, 5.37], "mean_tensile_surface_stress_averaged_over_directions_N_per_m": 1.8, "outer_atoms_move_out_from_slab_middle_A": [{"S": 0.04}, {"S": -0.48}], "moment_within_spheres_of_topmost_atoms_μB": [{"Ce": 1.19}, {"Ce": 1.0}], "their_moment_within_spheres_in_the_crystal_μB": [{"Ce": 1.01}, {"Ce": 1.02}]}, "ground_state": {"method": "r²SCAN", "program": "our DFT code", "energy_above_hull_meV_per_atom": 0, "magnetic_order_without_the_4f_moments_of_Tm": "antiferromagnetic", "kind_of_order_is_decided_in_this_method": false}, "notes_on_the_results": {"notes": ["Those differ slightly, which adds to the error of any difference between the runs, and can by itself fail a check.", "Relaxing forms new Tm–S bonds of 2.67 Å in place of severed ones.", "It moves S atoms by up to 1.2 Å, so the values are of a face that has rearranged, and may no longer end as it was cut.", "Another cut of this face gives 0.78 J/m², as the mean of its two sides.", "Another cut of this face gives 0.82 J/m².", "The remaining notes are on the crystal's structure and ground state.", "The magnetic order is undecided, since the lowest states are too close to rank with confidence.", "The ground state's Fermi level lies about 0.8 eV above a gap of about 0.9 eV, with 5 electrons between them for every 37 atoms."]}, "run_times": {"this_property": ["The learned potential PET-OMat, first guess at the structure, which DFT may not use (74 atoms): 9 s on 4 vCPUs (AMD EPYC).", "The learned potential PET-OMat, screening and relaxations of candidate slabs, 6 runs: from 10 s (at most 96 atoms) to 14 min (at most 172 atoms, 9 faces) on 16 vCPUs, summing to 23 min.", "Our DFT code, r²SCAN relaxation in a fixed cell, 4 runs (74 atoms, spin-polarised, cell with vacuum): from 6.3 min (10 k-points, 4 steps) to 32 min (20 k-points, 6 steps) on 16 vCPUs, summing to 69 min.", "Our DFT code, r²SCAN relaxation in a fixed cell (148 atoms, 10 k-points, spin-polarised, cell with vacuum, 6 steps): 16 min on 32 vCPUs (AMD EPYC).", "Our DFT code, r²SCAN single point, 6 runs (spin-polarised): from 7.4 min (74 atoms, 21 k-points, cell with vacuum) to 40 min (148 atoms, 21 k-points, cell with vacuum) on 32 vCPUs (Intel Xeon), summing to 2.0 h.", "Our DFT code, r²SCAN single point, 3 runs (74 atoms, spin-polarised, cell with vacuum): from 7.1 min (21 k-points) to 16 min (35 k-points) on 16 vCPUs, summing to 38 min.", "Our DFT code, r²SCAN relaxation in a fixed cell, with its SCF unconverged (74 atoms, 20 k-points, spin-polarised, cell with vacuum): 64 min on 16 vCPUs (AMD EPYC).", "Our DFT code, r²SCAN relaxation in a fixed cell (74 atoms, 20 k-points, spin-polarised, cell with vacuum, 6 steps): 3.4 h on 32 vCPUs (AMD EPYC).", "Together these used 234 vCPU-hours.", "These runs were for 6 cuts of its faces together."]}}